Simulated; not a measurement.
{"step": "a step that breaks Ga24–H267 and Si206–H268 and forms Ga24–H268 and Si206–H267, which the search gave in place of the N vacancy + H₂ → 2 H on its cations, in a cell of charge +1", "site": "a vacancy of N", "place": "0.7 Å into the GaN from interface 2, the N face, (000-1), of GaN under SiO₂", "stack": "SiO₂ on the polar faces of GaN", "model": "The clean cell has 266 atoms and is 11.5 × 11.5 Å in the plane. It repeats 12 Å of GaN and 13 Å of amorphous SiO₂, with no vacuum. In the plane the GaN has r²SCAN's lattice constant (a = 3.184 Å). The film is one small, fully bonded network of about 2.3 g/cm³, which stands in for the glass. Interface 1 has 12 Ga–O bonds to the film. Interface 2 has seven N–Si and four N–Ga bonds to the film, with four Ga atoms in the film beside it. Both faces' bonding was chosen by counting electrons, to fill every bond and to offset the crystal's polarisation. The cell has one threefold Ga atom and three threefold O atoms. The cell is one of 48 networks that were annealed by switching bonds under a model of springs, with six H atoms on chosen sorts of site. The learned potential PET-MAD relaxed the lowest, and r²SCAN chose among eight for a low energy, a clean gap, a small field in the channel and a usual density. The cell was aged until 47 anneals and pushes with PET-MAD proposed nothing that r²SCAN put 0.01 eV lower. r²SCAN then relaxed its atoms and its period. A real interface has many local structures, and this is only one.", "method": "Plane-wave PAW DFT in our DFT code, with waves that fade out about a cutoff of 510 eV and end at 561, the one k-point (¼, ¼, ¼) and 0.01 eV of Gaussian smearing. A model of springs sketched routes for this step, with its possible partners and the sides from which they meet. PET-MAD and another learned potential followed those, and proposed 4 routes. The meta-GGA r²SCAN took a single point at each one's top, and relaxed the ends of each, with all atoms free in a fixed lattice. It ran a climbing-image nudged elastic band of five inner images on 3 of them, and the one with about the lowest top is given, with a preference for the named bonds and for low ends. The screened hybrid HSE06 then relaxed that route's ends and band again. The values in the double range-separated hybrid HISS are single points on HSE06's structures. A charge's periodic images are removed by this study's own solution of Komsa and Pasquarello's model for layered dielectrics. A band edge is the bulk's in the same functional, lined up by the potential in its layer. Every functional's start, top and end were solved with a search for lower electronic states. This is one step at one site of one model, and another mechanism can be lower. The energies have no vibrations, tunnelling or temperature.", "known_errors": "Against 10 measured activation energies of H₂'s reaction with dangling bonds and of the H's loss, with zero-point terms, HSE06 was 0.35 eV off on average (16% of their size). That missed our marks, but beat predicting no change between like cases. The others' mean misses were: HISS 0.36 eV (17%), r²SCAN 0.39 eV (18%). At the Si and Ge of a channel, its barriers counted from H₂ in the gas were on average 0.33 eV too low (21%), and its energies to free an H atom 0.48 eV too high (18%). Some of the measured barriers count from H₂ dissolved in the oxide, which could move that first error by 0.1 eV (6%) either way. Those are all in Si, SiGe, SiC or SiO₂, and no other material's, passivant's or step's energy was checked. In 162 cases drawn at random, a wider search from another seed found a top over 0.1 eV lower in r²SCAN for 11, by up to 1.05 eV (65% of its barrier). In 124 cases, VASP's r²SCAN barrier on the same structures differed by 0.01 eV on average (0.9%).", "notes": ["The path was begun for the named step, so a more direct one between these ends can be much lower.", "In HSE06 and r²SCAN the step between the relaxed ends differs from its name, as Si206–H268 also breaks and H267–H268 is parted at both ends.", "In r²SCAN another route's end, with the products placed otherwise, lies 0.46 eV under this one's, so the barrier from there is that much higher."], "conventions": "The reaction energy is the end's less the start's. Each is this route's own local minimum, with the reactants or the products side by side, and their lowest form can lie well under it. Atoms keep their numbers in the clean stack, but for added ones and the site's own H, which follow those, and z runs across the layers. Each near atom is given in one periodic image, so a bond may cross the cell's edge. An IAO charge is an atom's charge in our DFT code's intrinsic atomic orbitals. This thin cell's gap is wider than the bulk's, so it can hold a carrier on atoms that it would leave in a thick layer.", "bonds_in_HSE06": {"broken": ["Ga24–H267", "Si206–H268"], "formed": ["Ga24–H268", "Si206–H267"]}, "barrier_eV": {"HSE06": 0.94, "HISS": 0.94, "r²SCAN": 0.93}, "reverse_barrier_eV": {"HSE06": 0.48, "HISS": 0.37, "r²SCAN": 0.47}, "reaction_energy_eV": {"HSE06": 0.45, "HISS": 0.57, "r²SCAN": 0.46}, "agreement_of_the_functionals": {"spread_of_the_barrier": "0.01 eV, or 1% of HSE06's barrier", "all_give_the_reaction_energy_one_sign": true}, "paths": {"HSE06": {"distance_along_it_angstrom": [0.0, 0.64, 1.33, 1.98, 2.55, 3.18, 3.72], "uncorrected_energy_eV": [0.0, 0.11, 0.68, 0.93, 0.85, 0.52, 0.45], "lengths_angstrom": {"Ga23–H267": [2.82, 2.95, 3.03, 3.0, 2.96, 2.96, 3.06], "Ga24–H267": [1.78, 1.8, 1.92, 2.09, 2.33, 2.52, 2.55], "Ga24–H268": [2.71, 2.51, 2.13, 1.84, 1.75, 1.74, 1.77], "Ga27–H267": [1.66, 1.64, 1.59, 1.57, 1.61, 1.87, 1.91], "Si206–H267": [2.75, 2.68, 2.62, 2.57, 2.19, 1.62, 1.58], "Si206–H268": [1.54, 1.57, 1.99, 2.59, 2.77, 2.74, 2.79]}}, "r²SCAN": {"distance_along_it_angstrom": [0.0, 0.69, 1.3, 1.97, 2.53, 3.12, 3.72], "uncorrected_energy_eV": [0.0, 0.14, 0.69, 0.93, 0.86, 0.54, 0.46], "lengths_angstrom": {"Ga23–H267": [2.83, 2.96, 3.02, 3.0, 2.96, 2.94, 3.03], "Ga24–H267": [1.76, 1.8, 1.89, 2.05, 2.3, 2.52, 2.56], "Ga24–H268": [2.71, 2.48, 2.11, 1.82, 1.74, 1.73, 1.75], "Ga27–H267": [1.65, 1.63, 1.58, 1.56, 1.6, 1.83, 1.89], "Si206–H267": [2.77, 2.68, 2.66, 2.62, 2.24, 1.65, 1.59], "Si206–H268": [1.55, 1.59, 2.01, 2.64, 2.8, 2.74, 2.8]}}}, "hydrogen's_vibrations_in_r²SCAN": {"moving_atoms_with_all_others_held": ["H267", "H268"], "harmonic_modes_per_cm": {"start": [775, 841, 897, 1238, 1658, 2050], "top": [464, 713, 787, 1038, 1567, 2002], "end": [730, 884, 949, 1199, 1527, 1646]}, "note": "The top's unstable mode needs atoms that are held here, so it isn't among these, and the top's zero-point term keeps a mode too many.", "zero_point_energy_to_add_eV": {"barrier": {"H": -0.055, "D": -0.039}, "reverse_barrier": {"H": -0.023, "D": -0.016}, "reaction_energy": {"H": -0.033, "D": -0.023}}}, "rates": {"about": "Estimates as (kT/h) exp(−barrier/kT), with any zero-point term above, and with no entropy or tunnelling. They are for atoms that already lie as at that end, so the supply of a reactant isn't in them. A barrier under 0.15 eV has none, nor has a path with no top between its ends, or an end that is held or that lies over a dip. The isotope ratio is from the harmonic partition functions of the modes above. An error of 0.1 eV is a factor of 18 at 125 °C, and of 6 at 400 °C.", "forward at 125 °C": {"log10_per_second": {"HSE06": 1.7, "HISS": 1.7, "r²SCAN": 1.8}, "spread_in_decades": 0.1, "rate_over_that_with_D_for_every_moving_H": 1.4}, "forward at 400 °C": {"log10_per_second": {"HSE06": 6.5, "HISS": 6.5, "r²SCAN": 6.6}, "spread_in_decades": 0.1, "rate_over_that_with_D_for_every_moving_H": 1.2}, "reverse at 125 °C": {"log10_per_second": {"HSE06": 7.1, "HISS": 8.5, "r²SCAN": 7.3}, "spread_in_decades": 1.4, "rate_over_that_with_D_for_every_moving_H": 1.1}, "reverse at 400 °C": {"log10_per_second": {"HSE06": 9.7, "HISS": 10.5, "r²SCAN": 9.8}, "spread_in_decades": 0.8, "rate_over_that_with_D_for_every_moving_H": 1.0}}, "electrons_in_HSE06": {"gap of GaN, eV": 3.21, "start": {"iao_charges": {"H267": -0.18, "H268": -0.23, "Si206": 1.7, "Ga24": 0.83, "Ga27": 0.79, "Ga23": 0.82}, "localised orbitals over the valence edge of GaN": [{"eV": 3.87, "spin": "both", "filling": 0.0, "largest_shares": {"Ga24": 0.14, "H267": 0.11, "Ga27": 0.1, "H268": 0.05}}]}, "top": {"iao_charges": {"H267": -0.18, "H268": -0.19, "Si206": 1.83, "Ga24": 0.8, "Ga27": 0.72, "Ga23": 0.76}, "localised orbitals over the valence edge of GaN": [{"eV": 3.69, "spin": "both", "filling": 0.0, "largest_shares": {"Ga24": 0.12, "H268": 0.1, "Ga23": 0.09, "H267": 0.07}}]}, "end": {"iao_charges": {"H267": -0.24, "H268": -0.18, "Si206": 1.66, "Ga24": 0.79, "Ga27": 0.86, "Ga23": 0.79}, "localised orbitals over the valence edge of GaN": [{"eV": 3.49, "spin": "both", "filling": 0.0, "largest_shares": {"Ga27": 0.13, "H268": 0.11, "H267": 0.09, "Ga24": 0.08}}]}}, "ends_in_HSE06": {"start": [{"atom": "H267", "bonds_angstrom": {"Ga27": 1.658, "Ga24": 1.776}, "bond_angles_degrees": [152.6]}, {"atom": "H268", "bonds_angstrom": {"Si206": 1.544, "Ga23": 1.701}, "bond_angles_degrees": [146.4]}, {"atom": "Si206", "bonds_angstrom": {"H268": 1.544, "O160": 1.56, "O246": 1.6, "O251": 1.611}, "bond_angles_degrees": [96.2, 99.2, 100.6, 109.3, 121.2, 122.9]}, {"atom": "Ga24", "bonds_angstrom": {"H267": 1.776, "N12": 1.903, "N6": 1.984, "N39": 1.995}, "bond_angles_degrees": [87.1, 100.4, 110.8, 112.4, 114.5, 128.1]}, {"atom": "Ga27", "bonds_angstrom": {"H267": 1.658, "N14": 1.905, "N42": 1.917, "N13": 1.992}, "bond_angles_degrees": [94.2, 101.6, 111.1, 112.2, 116.9, 118.7]}, {"atom": "Ga23", "bonds_angstrom": {"H268": 1.701, "N8": 1.877, "N5": 1.913, "N38": 1.92}, "bond_angles_degrees": [89.9, 97.4, 113.9, 114.2, 117.8, 120.8]}], "end": [{"atom": "H267", "bonds_angstrom": {"Si206": 1.581, "Ga27": 1.913}, "bond_angles_degrees": [148.5]}, {"atom": "H268", "bonds_angstrom": {"Ga23": 1.702, "Ga24": 1.773}, "bond_angles_degrees": [152.7]}, {"atom": "Si206", "bonds_angstrom": {"O160": 1.554, "H267": 1.581, "O246": 1.601, "O251": 1.619}, "bond_angles_degrees": [98.0, 104.0, 104.9, 112.0, 112.4, 122.4]}, {"atom": "Ga24", "bonds_angstrom": {"H268": 1.773, "N12": 1.933, "N6": 1.961, "N39": 1.97}, "bond_angles_degrees": [87.1, 102.2, 110.7, 111.7, 118.6, 125.3]}, {"atom": "Ga27", "bonds_angstrom": {"N14": 1.889, "H267": 1.913, "N42": 1.923, "N13": 1.952}, "bond_angles_degrees": [89.5, 95.6, 109.2, 116.8, 117.9, 125.4]}, {"atom": "Ga23", "bonds_angstrom": {"H268": 1.702, "N38": 1.909, "N8": 1.914, "N5": 1.915}, "bond_angles_degrees": [92.9, 97.4, 109.4, 112.9, 116.1, 127.3]}]}, "near_atoms_in_HSE06_angstrom": {"start": {"H268": [0.56, -0.42, -0.7], "Ga23": [0.31, -1.68, 0.41], "H267": [1.05, 1.04, 0.32], "Ga24": [-0.53, 1.85, 0.3], "N5": [-1.46, -1.93, -0.27], "O246": [-0.96, -0.52, -2.58], "Si206": [0.49, 0.03, -2.18], "N6": [-2.23, 1.21, -0.49], "N38": [0.38, -1.35, 2.31], "Ga21": [-2.74, -0.56, 0.33], "N39": [-0.52, 1.71, 2.29], "Ga27": [2.7, 1.03, 0.5], "O251": [1.86, -0.68, -2.64], "Ga56": [0.82, 0.44, 2.97], "Si209": [-1.4, -2.03, -2.07], "N8": [1.66, -2.82, -0.21], "O160": [0.41, 1.57, -1.97], "N12": [-0.01, 3.6, -0.25], "N42": [2.63, 0.93, 2.42], "O170": [-0.17, -2.89, -2.53], "N13": [3.75, -0.37, -0.44], "Si192": [3.38, -0.17, -2.2], "Ga18": [-1.9, -3.66, 0.51], "O255": [3.1, 1.4, -2.3], "Ga157": [0.48, 3.4, -2.19], "N14": [3.16, 2.79, -0.08], "Ga22": [-3.56, 2.46, 0.39], "Ga19": [1.74, 3.98, 0.51], "Ga20": [1.28, -4.49, 0.61], "Si208": [3.34, 2.91, -1.85], "Ga17": [-1.36, 4.77, 0.47], "Ga29": [5.64, 0.12, 0.32]}, "top, those over 0.1 Å from the start": {"H268": [0.0, 0.0, 0.0], "Ga23": [0.27, -1.55, 0.48], "H267": [1.36, 1.15, -0.26], "Ga24": [-0.56, 1.72, 0.31], "O246": [-0.86, -0.4, -2.36], "Si206": [0.57, 0.22, -2.52], "O251": [1.88, -0.67, -2.4], "N8": [1.62, -2.72, -0.19], "O160": [0.63, 1.71, -2.76], "N12": [0.02, 3.46, -0.33], "O170": [-0.11, -2.74, -2.67], "N13": [3.86, -0.38, -0.4], "Si192": [3.46, -0.14, -2.12], "O255": [3.22, 1.42, -2.25], "Ga157": [0.53, 3.47, -2.29], "N14": [3.24, 2.85, -0.07]}, "end, those over 0.1 Å from the start": {"H268": [0.21, 0.19, 0.38], "Ga23": [0.29, -1.51, 0.55], "H267": [1.4, 0.94, -0.92], "Ga24": [-0.67, 1.73, 0.36], "O246": [-0.54, -0.23, -2.0], "Si206": [0.88, 0.43, -2.32], "N6": [-2.37, 1.23, -0.48], "N38": [0.36, -1.41, 2.46], "Ga27": [2.8, 1.0, 0.38], "O251": [2.02, -0.69, -2.59], "Si209": [-1.21, -1.74, -1.98], "N8": [1.62, -2.68, -0.18], "O160": [0.76, 1.71, -3.19], "N12": [0.0, 3.38, -0.38], "N42": [2.56, 0.9, 2.29], "O170": [-0.11, -2.63, -2.67], "N13": [3.87, -0.41, -0.43], "Si192": [3.56, -0.22, -2.2], "O255": [3.34, 1.37, -2.28], "Ga157": [0.54, 3.36, -2.45]}}, "other_routes_in_r²SCAN": ["Its top lies 0.15 eV over the given one's, and in it Si206–H268 also breaks and H267–H268 doesn't change as named.", "Its top lies 0.15 eV over the given one's, and in it Si206–H267 also breaks and H267–H268 doesn't change as named."], "run_times": ["r²SCAN relaxation in our DFT code (266 atoms): 59 s on 16 vCPUs (AMD EPYC).", "r²SCAN single point with a search for lower states in our DFT code, 4 runs (266 to 267 atoms): 203 to 570 s each on 16 vCPUs (AMD EPYC, AMD EPYC 9755, Intel Xeon Platinum 8259CL).", "sketches of the reaction's routes from a model of springs: 6 s on 2 vCPUs (AMD EPYC).", "searches for saddles and their ends with a learned potential, and not DFT (267 atoms): 227 s on one shared H100.", "r²SCAN single point in our DFT code, 4 runs (267 atoms): 72 to 117 s each on 16 vCPUs (AMD EPYC, Intel Xeon).", "r²SCAN relaxation of a reaction's end in our DFT code, 8 runs (267 atoms): 111 to 499 s each on 16 vCPUs (AMD EPYC, Intel Xeon).", "search of the reaction's routes with the learned potential PET-MAD (267 atoms): 1,155 s on 16 vCPUs (Intel Xeon).", "r²SCAN elastic band in our DFT code, 3 runs (267 atoms): 906 to 1,538 s each on 16 vCPUs (AMD EPYC, Intel Xeon).", "HSE06 relaxation in our DFT code (266 atoms): 371 s on 16 vCPUs (AMD EPYC).", "HSE06 single point with a search for lower states in our DFT code (266 atoms): 41 s on one H200.", "HSE06 relaxation of a reaction's end in our DFT code, 2 runs (267 atoms): 291 to 793 s each on 16 vCPUs (AMD EPYC, Intel Xeon).", "HSE06 elastic band in our DFT code (267 atoms): 1,814 s on 32 vCPUs (AMD EPYC).", "HSE06 single point with a search for lower states in our DFT code, 3 runs (267 atoms): 771 to 877 s each on 32 vCPUs (AMD EPYC, Intel Xeon).", "HISS single point with a search for lower states in our DFT code, 3 runs (267 atoms): 756 to 1,479 s each on 32 vCPUs (AMD EPYC, Intel Xeon).", "HISS single point with a search for lower states in our DFT code (266 atoms): 93 s on one H200.", "r²SCAN displacements of hydrogen in our DFT code, 3 runs (267 atoms): 473 to 764 s each on 16 vCPUs (AMD EPYC, AMD EPYC 9755, Intel Xeon)."]}